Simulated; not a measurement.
{"formula": "ZnV1.5Fe0.5O4", "space_group": "I4_1/a", "property": "random alloy", "of": {"alloy": "Zn(V1-xFex)2O4", "x": 0.25}, "method": {"name": "r²SCAN+U (U = 1 eV on V and 2.5 eV on Fe) on a special quasirandom cell of 56 atoms, at 0 K and without the entropy of mixing; the gap is HSE06's without spin–orbit coupling, from that cell's highest filled level to its lowest empty one", "program": "The DFT code, and icet 4.0 for the arrangement", "known_error": "In our tests on 44 magnetic insulators of 3d metals, HSE06 missed the measured gap, mostly an edge of absorption, by 0.7 eV on average, and was usually too wide."}, "notes": ["The gap is that of one small arrangement, whose outermost levels may lie on a few atoms, so it can differ in a larger cell.", "r²SCAN+U can choose the wrong magnetic order for an end member, or give one to a crystal that really has none.", "The cell holds only 4 Fe atoms, so it is a rough stand-in for a random alloy.", "The distances are means over each shared site's 6 nearest atoms.", "The formation energy is relative to hcp Zn, V's fitted energy, Fe's fitted energy and O₂'s fitted energy."], "caution": "Some of these results are doubtful; see the notes after them.", "structure": {"origin_choice": 2, "cell": {"a": 5.974, "c": 8.363}, "sites": [["Zn", "4a", 0, 0.25, 0.125], [{"V": 0.75, "Fe": 0.25}, "8d", 0, 0, 0.5], ["O", "16f", 0.006, 0.0194, 0.7396]], "relaxed_in": "r²SCAN+U", "starting_structure": "one between the relaxed ZnV2O4 and ZnFe2O4, both begun in the structure of ZnV2O4, which is a measured one from the Crystallography Open Database"}, "values": {"band_gap_eV": 2.26, "mixing_energy_meV_per_atom": 0.6, "interaction_parameter_eV_per_shared_site": 0.011, "formation_energy_eV_per_atom": -2.181, "net_spin_moment_μB_per_atom": 0.0, "mean_sizes_of_spin_moments_in_atomic_spheres_μB": {"V": 1.49, "Fe": 3.97, "O": 0.06}, "density_g_per_cm3": 5.2, "volume_Å3_per_atom": 10.66, "volume_above_vegards_law_percent": 0.0, "mean_nearest_neighbour_distances_Å": {"V–O": 2.02, "Fe–O": 2.03}}, "ground_state": {"method": "r²SCAN+U", "program": "dft", "energy_above_hull_meV_per_atom": 1}, "notes_on_the_results": {"notes": ["The cell's spins were started in the antiferromagnetic order that was found for ZnV2O4, with its ions' orbitals filled as in the end members. No other start was tried, so a lower state may exist, and a real alloy's spins may be disordered. The mixing energy is taken from each end member's own lowest state, which for ZnFe2O4 is antiferromagnetic.", "The search for the arrangement kept half of the Fe atoms on the sites of each direction of spin, as a random alloy has them on average.", "ZnV2O4 has no spin on some or all of the sites of O, whose spins were started in both directions, which needn't be their own order.", "The structure is the supercell's average, in ZnV2O4's symmetry, and the atoms lie up to 0.04 Å from its sites. A learned potential took the relaxation's first steps, and DFT finished it.", "Another structure of this formula, one built by analogy with a form of Zn₂FeCr₃O₈, in space group R-3m, lies 4 meV per atom above the crystal, which counts as a tie, and has nearly the same volume."]}, "run_times": {"this_property": ["r²SCAN+U single point (14 atoms, 4×4×4 k-mesh, spin-polarised): 6 s on 4 vCPUs (AMD EPYC 9R45).", "r²SCAN+U search for the lowest filling of the orbitals, 4 runs (spin-polarised, light settings): from 15 s to 15 min (both of those: 28 atoms, 8 k-points) on 4 vCPUs, summing to 20 min.", "r²SCAN+U single point, 15 runs: from 5 s (14 atoms, 4×4×4 k-mesh, light settings) to 64 s (14 atoms, 4×4×4 k-mesh, spin-polarised) on 4 vCPUs, summing to 6.3 min.", "r²SCAN+U single point, 2 runs (spin-polarised): 12 s (28 atoms, 32 k-points, light settings) and 28 min (56 atoms, 96 k-points) on 16 vCPUs.", "r²SCAN+U relaxation, 3 runs (14 atoms, 5×5×5 k-mesh, spin-polarised): from 17 s (3 steps) to 49 s (10 steps) on 4 vCPUs (Intel Xeon), summing to 1.8 min.", "r²SCAN+U relaxation, 2 runs (spin-polarised, 2 steps): 4 s (14 atoms, 288 k-points) and 4 s (28 atoms, 150 k-points) on one H100 GPU.", "r²SCAN+U relaxation, 2 runs (spin-polarised): 30 s (28 atoms, 36 k-points, 9 steps) and 8.7 min (56 atoms, 3×3×3 k-mesh, 6 steps) on 16 vCPUs (Intel Xeon).", "r²SCAN+U single point with band energies, 3 runs (28 atoms, 150 k-points, spin-polarised): from 41 s (bands at 10 k-points) to 87 s (bands at 54 k-points) on 4 vCPUs (AMD EPYC 9R45), summing to 2.9 min.", "r²SCAN+U single point with band energies, 2 runs (56 atoms, 96 k-points, spin-polarised): 7.2 min (bands at 31 k-points) and 10 min (bands at 98 k-points) on 16 vCPUs (Intel Xeon).", "The learned potential PET-OMat, first guess at the structure, which DFT may not use (28 atoms): 12 s on 4 vCPUs (AMD EPYC).", "r²SCAN+U single point, 11 runs (28 atoms): from 13 s (36 k-points, light settings) to 29 s (36 k-points, spin-polarised) on 4 vCPUs (AMD EPYC), summing to 3.7 min.", "r²SCAN+U single point, 22 runs (spin-polarised): from 8 s (28 atoms, 36 k-points, light settings) to 25 s (28 atoms, 108 k-points, light settings) on 16 vCPUs (AMD EPYC), summing to 5.1 min.", "r²SCAN+U relaxation, 10 runs (spin-polarised): from 18 s (28 atoms, 36 k-points, 2 steps) to 72 s (56 atoms, 3×3×3 k-mesh, 6 steps) on 16 vCPUs (AMD EPYC), summing to 6.1 min.", "r²SCAN+U single point with band energies, 2 runs (28 atoms, 150 k-points, spin-polarised): 33 s (bands at 28 k-points) and 39 s (bands at 65 k-points) on 16 vCPUs (AMD EPYC).", "The learned potential PET-OMat, relaxations of the shaken end members, with the choice of their supercell (56 atoms): 48 s on 4 vCPUs (Intel Xeon).", "icet and the learned potential PET-OMat, search for a special quasirandom structure, and its relaxation to start DFT from, 2 runs (56 atoms): 27 to 36 s each on 4 vCPUs.", "HSE06 single point with band energies (56 atoms, 12 k-points, bands at 3 k-points, spin-polarised): 8.9 min on 32 vCPUs (Intel Xeon).", "Together these used 25 vCPU-hours and 8 s of an H100.", "Its runs, timed or not, include those on its pure end members."]}}